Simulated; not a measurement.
{"formula": "CaCuMg30O32", "space_group": "P4/mmm", "property": "lattice thermal conductivity", "of": {"temperature_K": 300}, "method": {"name": "the phonons' Boltzmann equation with three-phonon, four-phonon and isotope scattering but none by spins, and wave-like tunnelling between branches, on forces from r²SCAN", "program": "The DFT code, phono3py 4.13 and FourPhonon 1.3, with our own scripts for the force constants", "known_error": "In our test of r²SCAN near 300 K on 44 crystals that are bonded in three dimensions, it lay typically 13% above single crystals' measured values and 50% above polycrystals', and one in ten was off by a factor of 2. None of those was a metal or a magnet, or held hydrogen."}, "notes": ["Ca and Mg are ordered here on sites with like surroundings, over which a real sample may mix them at random. The conductivity is the ordered model's. Scattering by disorder is left out, so the disordered alloy's may be several times lower, above all where it mixes unlike masses.", "The conductivity is a mean over directions, for the perfect lattice as it is at 0 K, whether or not that survives to this temperature.", "The force constants were fitted to the forces in 12 randomly displaced supercells, with Born charges found by perturbation theory with PBEsol+U, on the crystal as relaxed in that, with a U of 7 eV on Cu.", "The forces are those of the antiferromagnetic state that was calculated, at 0 K. Heat that the spins carry is left out, and so is their scattering of phonons. That scattering would lower the lattice's part, above all where the spins are disordered. In our test at 300 K, MnF₂, MnO and MnTe, and NiO and Fe₂O₃ with a U, came out at 0.7 to 1.4 times their measured conductivities, but Cr₂O₃ at 3.4 times.", "The strongest bonds set the cubic forces' share, which says little of a loosely held atom.", "The carriers' medians are weighted by the heat that each mode carries, and that of the free path needn't be the product of the other two. These medians follow whichever modes still carry the heat, so more scattering can raise them.", "Branches are counted from the lowest at each wavevector.", "The phonons' mesh has 125 wavevectors, and a listed mode's share of the heat is that of all its equivalent wavevectors together. The modes nearest Γ also stand for the longer waves that the mesh misses, so their shares, and those of the lowest frequencies, depend on the mesh.", "Tunnelling between branches is in the conductivity, and is left out of the shares of the heat and of the medians.", "This cell is nearly made up of copies of a smaller one, whose branches it folds together, so tunnelling's share isn't settled. In our test, on structures that a learned potential relaxed and with its forces, practically pure MgO, Si and AlN in cells of 16 to 64 atoms got 11 to 25% less conductivity than in their own cells, and up to 22% of it counted as tunnelling, against under 1%.", "An element's sites are numbered in the order in which the structure lists them.", "The heat capacity and the diffusivity too are the vibrations' alone.", "Wavevectors q are in the reciprocal axes of the conventional cell.", "The remaining notes are on the crystal's structure and ground state.", "r²SCAN can choose the wrong magnetic order, or give one to a crystal that really has none."], "caution": "The crystal's structure or ground state is in some doubt; see the notes after the results.", "structure": {"cell": {"a": 8.48, "c": 8.411}, "sites": [["Ca", "1a", 0, 0, 0], ["Cu", "1b", 0, 0, 0.5], ["Mg", "1c", 0.5, 0.5, 0], ["Mg", "1d", 0.5, 0.5, 0.5], ["Mg", "2e", 0, 0.5, 0.5], ["Mg", "2f", 0, 0.5, 0], ["Mg", "4j", 0.253, 0.253, 0], ["Mg", "4k", 0.2497, 0.2497, 0.5], ["Mg", "8s", 0.2543, 0, 0.2543], ["Mg", "8t", 0.2504, 0.5, 0.2506], ["O", "2g", 0, 0, 0.2674], ["O", "2h", 0.5, 0.5, 0.2502], ["O", "4i", 0, 0.5, 0.2509], ["O", "4l", 0.2616, 0, 0], ["O", "4m", 0.2588, 0, 0.5], ["O", "4n", 0.2521, 0.5, 0], ["O", "4o", 0.2513, 0.5, 0.5], ["O", "8r", 0.2495, 0.2495, 0.25]], "relaxed_in": "r²SCAN", "starting_structure": "a calculated one from the Materials Project"}, "values": {"conductivity_W_per_m_K": 26, "conductivity_by_axis_W_per_m_K": {"a": 25, "b": 25, "c": 27}, "isotopically_pure_conductivity_W_per_m_K": 26, "conductivity_in_100_nm_grains_W_per_m_K": 11, "conductivity_by_axis_within_one_100_nm_grain_W_per_m_K": {"a": 10, "b": 10, "c": 12}, "frequency_below_which_heat_is_carried_in_100_nm_grains_cm-1": {"50%": 147, "90%": 367}, "percent_of_heat_by_the_lowest_three_branches_in_100_nm_grains": 46, "lattice_thermal_diffusivity_mm2_per_s": 7.9, "isochoric_heat_capacity_MJ_per_m3_K": 3.27, "heat_carriers": {"median_free_path_nm": 250, "median_speed_km_per_s": 6.1, "median_lifetime_ps": 43, "percent_of_heat_capacity_that_carries_half_the_heat": 0.16}, "frequency_below_which_heat_is_carried_cm-1": {"50%": 70, "90%": 262}, "percent_of_heat_by_frequency_cm-1": {"0 to 50": 35, "50 to 100": 25, "100 to 150": 21, "150 to 200": 4, "200 to 250": 5, "250 to 300": 3, "300 to 350": 3, "over 350": 4}, "percent_of_heat_by_branch": {"1": 22, "2": 46, "3": 10, "4": 3, "5": 1, "6": 0, "7 to 192": 18}, "modes_that_carry_the_most_heat": [{"branch": 2, "at": "q = (1/5, 0, 0)", "equivalent_wavevectors": 4, "frequency_cm-1": 49, "speed_km_per_s": 6.2, "lifetime_ps": 190, "percent_of_heat": 12.3}, {"branch": 1, "at": "q = (1/5, 0, 0)", "equivalent_wavevectors": 4, "frequency_cm-1": 49, "speed_km_per_s": 6.1, "lifetime_ps": 160, "percent_of_heat": 10.5}, {"branch": 2, "at": "q = (1/5, 0, 1/5)", "equivalent_wavevectors": 8, "frequency_cm-1": 70, "speed_km_per_s": 6.2, "lifetime_ps": 87, "percent_of_heat": 9.8}, {"branch": 1, "at": "q = (0, 0, 1/5)", "equivalent_wavevectors": 2, "frequency_cm-1": 50, "speed_km_per_s": 6.2, "lifetime_ps": 180, "percent_of_heat": 6.1}, {"branch": 2, "at": "q = (0, 0, 1/5)", "equivalent_wavevectors": 2, "frequency_cm-1": 50, "speed_km_per_s": 6.2, "lifetime_ps": 180, "percent_of_heat": 6.1}, {"branch": 2, "at": "q = (1/5, 1/5, 0)", "equivalent_wavevectors": 4, "frequency_cm-1": 70, "speed_km_per_s": 6.2, "lifetime_ps": 91, "percent_of_heat": 5.2}, {"branch": 3, "at": "q = (1/5, 0, 1/5)", "equivalent_wavevectors": 8, "frequency_cm-1": 106, "speed_km_per_s": 9.1, "lifetime_ps": 11, "percent_of_heat": 2.7}, {"branch": 2, "at": "q = (2/5, 1/5, 0)", "equivalent_wavevectors": 8, "frequency_cm-1": 109, "speed_km_per_s": 5.8, "lifetime_ps": 31, "percent_of_heat": 2.4}], "heat_capacity_weighted_anharmonic_linewidth_percent_of_frequency": 0.85, "cubic_forces_at_classical_thermal_displacements_percent_of_harmonic": 12, "four_phonon_percent_of_heat_carrying_phonons_scattering": 4, "tunnelling_percent_of_conductivity": null}, "ground_state": {"method": "r²SCAN", "program": "dft", "energy_above_hull_meV_per_atom": 23, "magnetic_order": "antiferromagnetic"}, "notes_on_the_results": {"notes": ["The conductivity would be 4% higher without four-phonon scattering, and unchanged in the relaxation-time approximation.", "Our own correction for the longest sound waves, which phono3py's mesh samples poorly, gives 21% of the conductivity.", "The grains' walls are taken to scatter every phonon. The conductivity in grains includes 2.3 W/(m K) of tunnelling, which was calculated again with the walls' scattering added to the modes' widths. The values by axis within one grain include tunnelling.", "Tunnelling isn't calculated again for the mean values without four-phonon scattering and with one isotope of each element, but is held at 2.3 W/(m K).", "By the fitted force constants, the lowest optical mode at Γ is 166 cm⁻¹, moving the atoms mostly perpendicular to c, with 81% of its kinetic energy on Cu and 12% on Mg; and the lowest mode of the waves that double the cell, at M, is 102 cm⁻¹, moving the atoms mostly perpendicular to c, with 55% of its kinetic energy on Mg (15% on Mg7 and 14% on Mg6) and 45% on O (23% on O5). A mode can be low because its atoms are heavy, so these shares needn't show which atom is held most loosely.", "A separate calculation of its harmonic spectrum, by frozen waves, found no imaginary mode at its own wavevectors.", "The remaining notes are on the crystal's structure and ground state.", "Without a U, the gap in r²SCAN of a compound with moments on an open d shell can be several times too narrow."]}, "run_times": {"this_property": ["Drawing of randomly displaced supercells: 14 s on 4 vCPUs (AMD EPYC).", "r²SCAN single point, 14 runs (spin-polarised): from 2.4 min (384 atoms, 2 k-points) to 13 min (384 atoms, 2×2×2 k-mesh) on 16 vCPUs, summing to 77 min.", "r²SCAN single point, out of memory, 2 runs (640 atoms, 2×2×2 k-mesh, spin-polarised): 11 to 12 s each on 16 vCPUs (Intel Xeon).", "PBEsol+U single point, 3 runs (128 atoms, spin-polarised): from 18 s (8 k-points) to 58 s (36 k-points) on 16 vCPUs (AMD EPYC), summing to 1.7 min.", "PBEsol+U search for the lowest filling of the orbitals (128 atoms, 4 k-points, spin-polarised, light settings): 3.6 min on 32 vCPUs (AMD EPYC).", "PBEsol+U relaxation (128 atoms, 8 k-points, spin-polarised, 5 steps): 75 s on 16 vCPUs (AMD EPYC).", "PBEsol+U single point with band energies, 2 runs (128 atoms, 36 k-points, spin-polarised): 2.3 min (bands at 47 k-points) and 3.6 min (bands at 54 k-points) on 16 vCPUs (AMD EPYC).", "PBEsol+U DFPT permittivity and Born charges with their ground state (128 atoms, 18 k-points, further k-points of its own for the field's response, spin-polarised): 6.1 min on 16 vCPUs (AMD EPYC).", "phono3py and FourPhonon, phonon Boltzmann transport with three-phonon scattering and randomly sampled four-phonon processes, after a fit of force constants to given forces (64 atoms, 125 three-phonon q-points): 17 min on 16 vCPUs (AMD EPYC).", "Together these used 31 vCPU-hours."]}}